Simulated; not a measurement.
{"formula": "Mg2ZnO3", "space_group": "P-3m1", "property": "core-level binding energy in X-ray photoemission", "of": {"line": "Zn 2p3/2"}, "method": {"name": "HSE06 without the valence electrons' spin–orbit coupling, with a core electron taken out of one atom in a supercell of 54 atoms, and the valence electrons relaxed (ΔSCF)", "program": "dft", "known_error": "In our tests without moments, this calculation in HSE06 put 15 measured lines of elements past Ti too low by 0.4 to 2.8 eV, so only differences between one element's crystals should be set against measurements."}, "notes": ["The hole leaves the supercell charged. The DFT code adds 0.75 eV for its periodic images, with the electrons' permittivity of 3.4 to 3.5 that it gives in r²SCAN.", "Counted from the valence band's top, an energy tells as much of that top as of the atom's charge, and a spectrum that is counted from the Fermi level would lie higher.", "The energies are the calculation's own, with no measured line to set their scale. In the supercell, the DFT code's search for a lower state of the electrons was off. Satellites, vibrations and surfaces are left out.", "The remaining notes are on the crystal's structure and ground state.", "The gap in r²SCAN is typically 20 to 30% too narrow, by our tests."], "caution": "The crystal's structure or ground state is in some doubt; see the notes after the results.", "values": {"binding_energy_from_the_valence_band_top_eV": 1016.43, "counted_from": "the valence band's top"}, "structure": {"cell": {"a": 2.991, "c": 7.307}, "sites": [["Mg", "2d", "1/3", "2/3", 0.3341], ["Zn", "1a", 0, 0, 0], ["O", "1b", 0, 0, 0.5], ["O", "2d", "1/3", "2/3", 0.8283]], "relaxed_in": "r²SCAN", "starting_structure": "a calculated one from the Materials Project"}, "ground_state": {"method": "r²SCAN", "program": "dft", "energy_above_hull_meV_per_atom": 34, "magnetic_order": "none"}, "notes_on_the_results": {"notes": ["The same calculation in plain r²SCAN gives 1022.54 eV. Part of that difference is the core's own, and alike in all of the element's crystals.", "The remaining notes are on the crystal's structure and ground state.", "Learned potentials relaxed some other structures of this formula and put them higher, and DFT didn't calculate them, so one may still be lower."]}, "run_times": {"this_property": ["HSE06 single point (6 atoms, 72 k-points): 8 s on 16 vCPUs (AMD EPYC).", "r²SCAN DFPT permittivity and Born charges with their ground state (6 atoms, 243 k-points, further k-points of its own for the field's response): 11 s on 4 vCPUs (AMD EPYC).", "pydefect, image-charge correction: 2 s on 4 vCPUs (AMD EPYC).", "HSE06 ΔSCF core-level binding energy from a ground state and a spin-polarised core-hole run (54 atoms, 2×2×2 k-mesh): 6.2 min on 16 vCPUs (AMD EPYC).", "r²SCAN single point (6 atoms, 72 k-points): 5 s on 4 vCPUs (AMD EPYC).", "r²SCAN ΔSCF core-level binding energy from a ground state and a spin-polarised core-hole run (54 atoms, 2×2×2 k-mesh): 25 s on 16 vCPUs (AMD EPYC).", "Together these used 1.8 vCPU-hours."]}}